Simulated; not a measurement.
{"formula": "(H3O)C2O2Cl2F·5H2O", "space_group": "P-1", "property": "refractive index and optical absorption", "method": {"name": "r²SCAN+rVV10 by independent particles, moved to HSE06's gap, without excitons, local fields, phonons or spin–orbit coupling", "program": "dft", "known_error": "In our tests on three crystals of molecules or rare-gas atoms the refractive index was 6 to 9% too high, partly because their relaxed cells are denser than the measured ones."}, "notes": ["The onsets rest on HSE06's gap, which is too narrow in such crystals, and leave out excitons, which lower a real edge and so take back much of that error, or reverse it. In our two tests, that gap lay 0.3 and 0.4 eV above the measured edge of absorption.", "Coordinates of k are in the reciprocal axes of the conventional cell.", "The remaining notes are on the crystal's structure and ground state.", "In a crystal of molecules, the gap in r²SCAN+rVV10 was typically 35 to 45% narrower than by G₀W₀ in our tests."], "structure": {"cell": {"a": 8.389, "b": 8.762, "c": 8.677, "alpha": 90.42, "beta": 61.37, "gamma": 69.73}, "sites": [["C", "2i", 0.1103, 0.1521, 0.209], ["C", "2i", 0.2048, 0.9612, 0.1969], ["H", "2i", 0.021, 0.5746, 0.2355], ["H", "2i", 0.1449, 0.0497, 0.6906], ["H", "2i", 0.1587, 0.6712, 0.1751], ["H", "2i", 0.2794, 0.1499, 0.6178], ["H", "2i", 0.2908, 0.383, 0.5186], ["H", "2i", 0.2985, 0.3791, 0.6987], ["H", "2i", 0.3032, 0.4438, 0.2509], ["H", "2i", 0.3076, 0.4537, 0.9461], ["H", "2i", 0.3621, 0.9773, 0.7231], ["H", "2i", 0.4801, 0.4606, 0.2537], ["H", "2i", 0.4824, 0.0212, 0.1954], ["H", "2i", 0.5072, 0.1976, 0.2227], ["H", "2i", 0.4958, 0.2944, 0.8124], ["O", "2i", 0.1099, 0.8791, 0.1979], ["O", "2i", 0.1616, 0.558, 0.1684], ["O", "2i", 0.2362, 0.3524, 0.6362], ["O", "2i", 0.2847, 0.0352, 0.626], ["O", "2i", 0.3649, 0.9119, 0.1941], ["O", "2i", 0.4012, 0.3917, 0.2876], ["O", "2i", 0.4056, 0.4046, 0.8175], ["O", "2i", 0.4248, 0.928, 0.81], ["Cl", "2i", 0.0391, 0.7953, 0.8884], ["Cl", "2i", 0.0312, 0.7507, 0.5583], ["F", "2i", 0.2537, 0.2102, 0.1259]], "relaxed_in": "r²SCAN+rVV10", "starting_structure": "a calculated one from the Materials Project"}, "values": {"refractive_index_at_long_wavelengths": 1.52, "electronic_permittivity": 2.3, "refractive_index_at_589_nm": 1.53, "refractive_index_at_589_nm_by_polarisation": {"at 41° from b": 1.5, "at 53° from b": 1.51, "at 19° from a": 1.58}, "birefringence_at_long_wavelengths": 0.071, "birefringence_at_589_nm": 0.076, "abbe_number": 63, "onset_of_direct_absorption_at_1_per_μm_eV": 6.57, "onset_above_band_gap_eV": 0.04, "onset_of_direct_absorption_at_10_per_μm_eV": 6.93, "direct_absorption_at_589_nm_per_μm": 0, "efficiency_of_an_ideal_solar_cell_0.5_μm_thick_by_direct_absorption_percent": 0.0}, "ground_state": {"method": "r²SCAN+rVV10", "program": "dft", "energy_above_hull_meV_per_atom": 96, "magnetic_order": "none"}, "notes_on_the_results": {"notes": ["Every transition is moved up by 1.29 eV, which makes the least direct gap 6.57 eV, as in HSE06. The band gap in HSE06 is 6.54 eV, and without phonons nothing is absorbed between the two.", "The transition across r²SCAN+rVV10's least direct gap, at the zone-boundary point k = (0, 0.5, −0.5), is weak: its Kane energy 2|p|²/m is 0.19 eV, as a mean over polarisations. The first transition at that point whose mean Kane energy is 1 eV or more lies 2.19 eV higher.", "Some polarisation reaches 1 per μm at 6.57 eV, and at 6.78 eV all of them do, a spread of 0.21 eV. The first polarisation lies at 48° from b and the last at 46° from c, 79° apart.", "Up to 14 eV, the mean ε₂, smoothed by 0.1 eV, has peaks of 1.1 at 7.3 eV, 0.99 at 8.8 eV, 2.0 at 10.5 eV and 2.5 at 13.4 eV."]}, "run_times": {"this_property": ["HSE06 single point with band energies (52 atoms, 12 k-points, bands at 6 k-points): 26 s on 16 vCPUs (Intel Xeon).", "r²SCAN+rVV10 single point with independent-particle optics (52 atoms, 48 k-points, 215 bands, k·p interpolation between the k-points): 31 s on 16 vCPUs (AMD EPYC).", "r²SCAN+rVV10 single point with independent-particle optics (52 atoms, 48 k-points, 1 k-point for the optics, 85 empty bands): 25 s on 16 vCPUs (AMD EPYC).", "Together these used 22 vCPU-minutes."]}}